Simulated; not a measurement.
{"formula": "Rh4ZnIn3", "space_group": "P4/mmm", "property": "Bader charges", "method": {"name": "r²SCAN, with Bader's analysis of the density", "program": "our DFT code", "known_error": "In our tests on over 100 crystals, our DFT code's and VASP's mean charges of an element differed by 0.01 e in the median, and by about 0.3 e at most, in perchlorates, where our DFT code's match a calculation with all the electrons."}, "notes": ["Sites are numbered by element in the order of the structure's list, and are given only where an element's atoms differ by 0.05 e or more.", "A Bader charge is not an oxidation state: in a salt it's usually smaller, and in an alloy it also counts how the atoms share the space.", "Our own script averages the atoms' charges, and gives any maximum of the density on a bond between two like atoms of a non-metal or metalloid to those atoms.", "Electrons between the atoms, as in an electride, count as an atom's unless the density has a maximum there."], "structure": {"cell": {"a": 3.158, "c": 12.552}, "sites": [["Rh", "2g", 0, 0, 0.1139], ["Rh", "2g", 0, 0, 0.3713], ["Zn", "1c", 0.5, 0.5, 0], ["In", "1d", 0.5, 0.5, 0.5], ["In", "2h", 0.5, 0.5, 0.2392]], "relaxed_in": "r²SCAN", "starting_structure": "a calculated one from the Alexandria database"}, "values": {"mean_charges_e": {"Rh": -0.64, "Zn": 0.45, "In": 0.7}, "charges_of_unlike_sites_e": {"Rh1": -0.59, "Rh2": -0.69}, "mean_basin_volumes_Å3": {"Rh": 17.6, "Zn": 11.2, "In": 14.6}}, "ground_state": {"method": "r²SCAN", "program": "our DFT code", "energy_above_hull_meV_per_atom": 0, "magnetic_order": "none"}, "run_times": {"this_property": ["Our DFT code, r²SCAN single point with Bader charges (8 atoms, 676 k-points): 21 s on 4 vCPUs (AMD EPYC)."]}}